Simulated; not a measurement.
{"step": "Al(EtCp)(CH3)* → Al(CH3)* + (EtCp)*", "abbreviations": {"EtCp": "ethylcyclopentadienyl, C7H9"}, "face": "NiAl(100)", "about": "Part of a network of reactions for the thermal atomic layer deposition of NiAl on itself. The slab was cut from the crystal at rev-vdW-DF2's lattice (a = 2.881 Å), and is 8.6 Å thick, with its lowest 57% of atoms held and Al outermost. In rev-vdW-DF2 its surface energy is 26% above that of the lowest face that was tried, (110), at chemical potentials midway between those of the film's equilibria with its two neighbouring solids. In rev-vdW-DF2's tests of this slab with Cl, CO and an adatom, a finer k-mesh than the energies' moved an energy of adsorption by up to 0.02 eV (1.4%), a wider cell (where the site was the same) by 0.007 eV (0.4%), and more held layers by 0.03 eV (1.9%), where the percentages are of those energies' mean size.", "method": "Plane-wave PAW DFT in our DFT code. rev-vdW-DF2 made the structures and vibrations, from starts that learned potentials proposed, and r²SCAN+rVV10, optB88-vdW and RPBE are single points on those structures. optB88-vdW is close kin to rev-vdW-DF2, so their agreement shows little, and RPBE has no dispersion, so it binds large fragments too weakly. A star marks what is adsorbed. Each fragment is alone in its cell on a clean face, where a film that grows is crowded and rough. Energies are electronic, with no zero-point energy unless they say so. The slab is Al48Ni36, with its lowest 48 atoms held, in a cell of 1.00 nm² by 27.5 Å, with a dipole correction. Its k-mesh is 2×2 shifted for structures and 3×3 shifted for energies, which are extrapolated from a Gaussian smearing of 0.2 eV. Each energy had a search for lower electronic states. rev-vdW-DF2's also tested for a magnet, and the other methods have spin only where it found one. Wavenumbers are with the slab held still, so by the reduced mass the stretch of a bond to one of its atoms is too low, by up to about half where that atom is much the lighter. Reactants and products are each at their lowest found, and apart, from runs that aren't among those timed here. Atoms count as bonded within 1.22 times the sum of their covalent radii plus 0.1 Å, and hollows of different stacking aren't told apart.", "search": "The learned potential PET-MAD began 32 scans, and refined the lowest, which it also tried at 24 other places. Another learned potential climbed from 32 copies of the lowest tops. DFT tried 2 of the lowest paths, and a lower one may exist. Moves between sites and conformers are taken to be faster than the step. One calculator jumped between all these structures, which is the likely cause of any warning on its trajectory's energy.", "known_errors": ["Against 15 barriers of small molecules on Ru, Rh, Ir and NiAl, derived from measurements (three are those of functionals that match molecular beams, one of them RPBE), the mean absolute error was 0.41 eV (46% of the mean size) in rev-vdW-DF2, 0.50 (55%) in r²SCAN+rVV10, 0.35 (39%) in optB88-vdW and 0.16 (18%) in RPBE. On average rev-vdW-DF2 put the 7 from the gas 0.56 eV (77%) too low, the 5 splittings on the surface 0.29 eV (31%) too low and the 3 recombinations 0.28 eV (22%) too high. In rev-vdW-DF2, 29 differences between them of over 0.2 eV (0.87 on average) were 58% off, and 86% had the right sign. So rev-vdW-DF2 missed our pass mark (0.2 eV and 25%, with differences under 50% off and 85% right in sign). RPBE met it. Trends between faces are barely tested. No measured case had a halogen, a precursor or a large ligand, or was on Mo or a silicide.", "In all 26 whole reactions that were checked against tabulated enthalpies (of metal halides, carbonyls and RuO₄), all four methods put the way from the gaseous precursor to the film too far uphill, by a mean 1.6 to 1.9 eV a molecule (47% to 57% of the mean size). Their spread doesn't show this error, and how it's shared among the steps is unknown.", "A random 162 steps were searched again on PET-MAD alone, about three times as hard and from another seed. In rev-vdW-DF2 its top was over 0.1 eV lower (about 14% of a typical barrier) in 24, and that much higher in 11. Only 10 of the lower ones were converged saddles that lead to the products, and those were at most 0.5 eV lower.", "As a test of the program alone, VASP made r²SCAN+rVV10 single points on the same structures for 1099 steps of smaller fragments without spin. Its barriers differed from our DFT code's by a mean 0.004 eV (0.6% of their mean size), and by at most 0.03."], "outcome": "The top is a saddle that was converged on DFT's forces, with a negative curvature along its mode. DFT relaxations from its two sides gave the structures before and after it. Those could stop at 0.05 eV/Å, so either may be a shelf and no true minimum.", "top_above_the_reactants_eV": {"rev-vdW-DF2": 0.37, "r²SCAN+rVV10": 0.36, "optB88-vdW": 0.42, "RPBE": 0.29, "range": "0.13 eV, 36% of their mean size (0.06 eV without RPBE)"}, "reaction_energy_eV": {"rev-vdW-DF2": -1.21, "r²SCAN+rVV10": -1.4, "optB88-vdW": -1.16, "RPBE": -1.51, "range": "0.35 eV, 27% of their mean size (0.24 eV without RPBE)", "signs": "agree"}, "rates": {"about": "By transition-state theory, at kT/h over the highest in free energy of the top and the two sides, with no tunnelling, diffusion or count of equivalent paths. Where two fragments meet, a constant is per site, and is to be multiplied by both coverages. The adsorbate's atoms vibrate harmonically on a rigid slab, with imaginary modes and those under 50 cm⁻¹ raised to that, which understates the entropy of what is loosely bound.", "°C": [200, 300, 400], "forward": {"rev-vdW-DF2_zero_point_change_to_the_top_eV": -0.04, "rev-vdW-DF2_prefactor_over_the_top_at_300_°C_per_s": "1.9e+13", "log10_rate_constant_per_s": {"rev-vdW-DF2": [9.7, 10.4, 10.9], "r²SCAN+rVV10": [9.9, 10.5, 11.0], "optB88-vdW": [9.2, 10.0, 10.6], "RPBE": [10.5, 11.1, 11.5], "range": [1.3, 1.1, 0.9], "range_without_RPBE": [0.7, 0.5, 0.4]}}, "backward": {"rev-vdW-DF2_zero_point_change_to_the_top_eV": -0.07, "rev-vdW-DF2_prefactor_over_the_top_at_300_°C_per_s": "1.9e+12", "log10_rate_constant_per_s": {"rev-vdW-DF2": [-3.8, -1.0, 1.0], "r²SCAN+rVV10": [-5.8, -2.6, -0.3], "optB88-vdW": [-3.8, -1.0, 1.0], "RPBE": [-6.2, -2.9, -0.6], "range": [2.4, 1.9, 1.6], "range_without_RPBE": [2.0, 1.6, 1.3]}}}, "in_rev-vdW-DF2": {"apart": {"Al(EtCp)(CH3)*": "Al to 2 Al; C to 1 Al (×4)", "Al(CH3)*": "Al to 4 Al", "(EtCp)*": "C to 1 Al (×4)"}, "along_the_path": {"before": {"eV_against_the_top_on_the_structures_mesh": -0.34, "parting_Al1–C20_Å": 2.03, "bonded": "Al to 2 Al; C to 1 Al (×4)"}, "top": {"eV_against_the_top_on_the_structures_mesh": 0.0, "parting_Al1–C20_Å": 2.4, "bonded": "Al to 2 Al; C to 1 Al (×4)"}, "after": {"eV_against_the_top_on_the_structures_mesh": -1.45, "parting_Al1–C20_Å": 4.69, "bonded": "Al to 4 Al; C to 1 Al (×4)"}}, "at_the_top": {"bonds_to_the_slab_Å": {"Al1–Al(s)": [2.6, 2.61], "C13–Al(s)": [2.16], "C14–Al(s)": [2.04], "C16–Al(s)": [2.04], "C18–Al(s)": [2.1]}, "own_bonds_Å": {"Al1–C2": 1.98, "C6–C10": 1.54, "C10–C13": 1.52, "C13–C14": 1.55, "C14–C16": 1.57, "C16–C18": 1.56, "Al1–C20": 2.4, "C13–C20": 1.46, "C18–C20": 1.46}, "bader_charge_e": -2.15, "bader_charges_e": {"Al1": 1.08, "C2": -0.71, "C6": 0.03, "C10": 0.05, "C13": -0.44, "C14": -0.6, "C16": -0.59, "C18": -0.52, "C20": -0.35}, "work_function_eV": {"clean": 4.22, "with_it": 4.06}, "largest_move_of_a_slab_atom_Å": 0.11, "wavenumbers_cm-1": "341i 68 74 79 93 108 124 142 155 170 195 211 216 308 325 401 429 440 530 559 596 606 616 665 696 755 771 810 869 875 929 950 978 982 1008 1027 1086 1129 1148 1164 1179 1230 1262 1288 1303 1352 1397 1399 1413 1442 1446 2864 2889 2890 2905 2912 2924 2941 2986 2995 3001 3003 3010", "structure_Å": "Al1 0.00 0.00 2.16; C2 -0.57 0.38 4.02; H3 0.18 0.96 4.57; H4 -1.50 0.97 3.99; H5 -0.78 -0.54 4.59; C6 4.04 0.17 4.37; H7 4.41 1.07 4.89; H8 3.12 -0.15 4.89; H9 4.79 -0.62 4.50; C10 3.77 0.48 2.89; H11 3.04 1.30 2.81; H12 4.71 0.86 2.44; C13 3.29 -0.72 2.09; C14 4.27 -1.90 1.88; H15 5.00 -1.93 2.72; C16 3.39 -3.21 1.87; H17 3.64 -3.85 2.74; C18 1.93 -2.69 2.00; H19 1.23 -3.34 2.55; C20 2.00 -1.30 2.45; H21 1.53 -1.00 3.40; Al(s) -1.21 -1.00 0.07; Al(s) 0.44 1.50 0.08; Al(s) 2.83 -0.16 0.05; Al(s) 5.23 -1.76 0.09; Al(s) 3.63 -4.16 0.09; Al(s) 1.21 -2.57 0.03"}}, "doubts": ["Some of these results are doubtful; see the notes after them."], "notes_on_the_results": {"doubts": ["Al(EtCp)(CH3)* has a ring that lies on the slab, and holds its Al by only one carbon, so it's well on the way to splitting."]}, "run_times": ["a search for a fragment's poses with the learned potential PET-MAD (105 atoms): 753 s on 16 vCPUs (AMD EPYC).", "a search for a step's saddles with the learned potential PET-MAD (105 atoms): 2,094 s on 16 vCPUs (Intel Xeon).", "rev-vdW-DF2 search for a saddle and its ends in our DFT code, with the learned potential PET-MAD choosing the steps (105 atoms): 1,682 s on 16 vCPUs (Intel Xeon).", "rev-vdW-DF2 relaxation of a slab in our DFT code (84 atoms): 53 s on 16 vCPUs (Intel Xeon).", "rev-vdW-DF2 single point on a slab in our DFT code, with a search for lower electronic states, 3 runs (84 to 105 atoms): 37 to 256 s each on 16 vCPUs (AMD EPYC, Intel Xeon).", "r²SCAN+rVV10 single point on a slab in our DFT code, with a search for lower electronic states, 2 runs (84 to 105 atoms): 130 to 201 s each on 16 vCPUs (AMD EPYC).", "optB88-vdW single point on a slab in our DFT code, with a search for lower electronic states, 2 runs (84 to 105 atoms): 72 to 73 s each on 16 vCPUs (Intel Xeon).", "RPBE single point on a slab in our DFT code, with a search for lower electronic states, 2 runs (84 to 105 atoms): 44 to 74 s each on 16 vCPUs (Intel Xeon).", "searches for saddles and their ends with a learned potential, and not DFT (105 atoms): 18 s on one shared H100.", "rev-vdW-DF2 force constants of an adsorbate by finite differences in our DFT code, 4 runs (105 atoms): 392 to 950 s each on 16 vCPUs (AMD EPYC, Intel Xeon)."]}